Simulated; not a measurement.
{"material": "amorphous Ta₀.₉Si₀.₁O₂.₄₅ on Si", "family": "amorphous insulators on silicon, germanium and other cubic channels", "design": {"channel": "Si", "host": "Ta", "guest": "Si", "share": 0.1, "nitrogen": 0}, "what": "one periodic stack of amorphous Ta₀.₉Si₀.₁O₂.₄₅ and Si(001), with two interfaces", "formula": "Ta28O92Si91", "method": "A stack is periodic, with two abrupt interfaces on Si(001), and has no native oxide, interlayer, hydrogen or fixed charge. The insulator has just enough extra anions to take the electrons of the faces' cut bonds. The insulator was melted and quenched between the faces by the learned potential PET-MAD, with every mass set to 25 u, under restraints that keep the channel whole, its back bonds free of anions, the anions apart and the film unpolarised. Then r²SCAN relaxed it for up to about eight steps at one k-point, with the channel's inner planes held, and lined up the two sides by the potentials at their atoms. The insulator's edges are medians over 6 cells of the glass alone, which PET-MAD quenched and r²SCAN relaxed. They are from PBE0 with 1/ε∞ of exact exchange, in one snapshot of PET-MAD's zero-point and 300 K vibrations. The channel's edges are HSE06's at r²SCAN's lattice, with the valence edge raised as spin–orbit coupling raises r²SCAN's. The code is our DFT code, but for the channel's lattice and spin–orbit shift and the glass's ε∞, which are VASP's.", "check_against_measurements": {"summary": "This method failed its check, against internal photoemission from one group on 12 channels and photoemission from seven groups on silicon. Between channels, a change in the insulator's conduction edge over the channel's valence edge was 0.68 eV off (root mean square), where 0.5 was allowed and predicting no change gives 0.70. A change of insulator was 0.69 eV off for electrons, against 0.64, and 0.87 for holes, against 0.92. Without silica, both were about twice as far off as predicting no change. Against internal photoemission, the conduction edges of insulators other than silica lay 0.5 eV too low on silicon, on average, and 0.5 eV too high on germanium. Barriers for holes were 0.7 eV too high on average, and Al₂O₃'s and HfO₂'s on silicon 0.9 to 2.3 eV too high. Nine of the alloy channels weren't compared, SiGe among them. The channel's gap, which the barrier for electrons subtracts, is unchecked, as are the density, the permittivity and the bonds.", "properties": {}}, "caveats": ["The potential feels no long-range field, and it sets where the ions near the interface end up, and so the interface's dipole. Melting eight pairs again in r²SCAN moved their mean barriers by up to 0.7 eV, and the standard errors leave that out.", "A stack has a gap if r²SCAN gives it over 0.3 eV at its one k-point. The others are averaged in, and the mean is unsound if they are the majority.", "By our own rule, a cell is partly crystallised if its cations' strongest Bragg peak is over half a perfect crystal's. Glassy ones have 0.15 to 0.4 of it, and some lie between.", "The hybrid's gaps of these glasses can miss those of real films by about 2 eV either way. Silica's is 9.9 eV against a measured 8.9 (Afanas'ev and Stesmans, 2000)."], "against_photoemission": "This very pair wasn't compared. In the check's Ta₂O₅ on Si, the barrier for holes is 0.53 eV above one group's measured value. This design may miss by another amount.", "this_stack": {"electron_barrier_ev": 0.796, "hole_barrier_ev": 3.875, "r2scan_gap_at_one_k_point_ev": 0.8}, "mean_of_all_stacks": {"electron_barrier_ev": 0.642, "hole_barrier_ev": 4.029, "percent_with_a_gap": 90.0}, "partly_crystallised": false, "strongest_bragg_peak_of_the_cations": 0.314, "mean_atom_of_the_channel_faces": {"bonds_to_insulator_anions": 2.062, "bonds_to_insulator_cations": 0.0, "bonds_along_the_face": 0.0, "share_with_under_four_bonds": 0.0}, "largest_force_left_ev_angstrom": 0.148, "quench_ps": 13.8, "structure_from_learned_potential": {"lattice_angstrom": [[10.88, 0.0, 0.0], [0.0, 10.88, 0.0], [0.0, 0.0, 32.145]], "sites_fractional": [["Si", 0.9698, 0.97, 0.4227], ["Si", 0.2781, 0.2607, 0.4245], ["Si", 0.97, 0.4834, 0.424], ["Si", 0.2646, 0.7635, 0.4258], ["Si", 0.4812, 0.9546, 0.4466], ["Si", 0.7677, 0.275, 0.4208], ["Si", 0.4848, 0.4713, 0.4219], ["Si", 0.7629, 0.7606, 0.4122], ["Si", 0.1251, 0.3727, 0.3859], ["Si", 0.3841, 0.1119, 0.3844], ["Si", 0.1253, 0.8732, 0.3824], ["Si", 0.375, 0.6233, 0.3839], ["Si", 0.6243, 0.3722, 0.3773], ["Si", 0.8735, 0.1238, 0.3825], ["Si", 0.6097, 0.8836, 0.3825], ["Si", 0.8776, 0.6182, 0.3758], ["Si", 0.0021, 0.2494, 0.3406], ["Si", 0.2505, 0.0017, 0.3402], ["Si", 0.0041, 0.7502, 0.3377], ["Si", 0.2475, 0.4986, 0.3409], ["Si", 0.4956, 0.242, 0.3387], ["Si", 0.7446, 0.0008, 0.3397], ["Si", 0.4976, 0.749, 0.3397], ["Si", 0.7469, 0.4984, 0.3361], ["Si", 0.125, 0.125, 0.2961], ["Si", 0.375, 0.375, 0.2961], ["Si", 0.125, 0.625, 0.2961], ["Si", 0.375, 0.875, 0.2961], ["Si", 0.625, 0.125, 0.2961], ["Si", 0.875, 0.375, 0.2961], ["Si", 0.625, 0.625, 0.2961], ["Si", 0.875, 0.875, 0.2961], ["Si", 0.0, 0.0, 0.2538], ["Si", 0.25, 0.25, 0.2538], ["Si", 0.0, 0.5, 0.2538], ["Si", 0.25, 0.75, 0.2538], ["Si", 0.5, 0.0, 0.2538], ["Si", 0.75, 0.25, 0.2538], ["Si", 0.5, 0.5, 0.2538], ["Si", 0.75, 0.75, 0.2538], ["Si", 0.125, 0.375, 0.2115], ["Si", 0.375, 0.125, 0.2115], ["Si", 0.125, 0.875, 0.2115], ["Si", 0.375, 0.625, 0.2115], ["Si", 0.625, 0.375, 0.2115], ["Si", 0.875, 0.125, 0.2115], ["Si", 0.625, 0.875, 0.2115], ["Si", 0.875, 0.625, 0.2115], ["Si", 0.0, 0.25, 0.1692], ["Si", 0.25, 0.0, 0.1692], ["Si", 0.0, 0.75, 0.1692], ["Si", 0.25, 0.5, 0.1692], ["Si", 0.5, 0.25, 0.1692], ["Si", 0.75, 0.0, 0.1692], ["Si", 0.5, 0.75, 0.1692], ["Si", 0.75, 0.5, 0.1692], ["Si", 0.125, 0.125, 0.1269], ["Si", 0.375, 0.375, 0.1269], ["Si", 0.125, 0.625, 0.1269], ["Si", 0.375, 0.875, 0.1269], ["Si", 0.625, 0.125, 0.1269], ["Si", 0.875, 0.375, 0.1269], ["Si", 0.625, 0.625, 0.1269], ["Si", 0.875, 0.875, 0.1269], ["Si", 0.9964, 0.0004, 0.0834], ["Si", 0.2509, 0.2546, 0.0846], ["Si", 0.9946, 0.5018, 0.0856], ["Si", 0.2485, 0.7572, 0.0865], ["Si", 0.5007, 0.0008, 0.0824], ["Si", 0.752, 0.2479, 0.0846], ["Si", 0.4984, 0.4982, 0.085], ["Si", 0.7494, 0.7545, 0.0833], ["Si", 0.121, 0.3812, 0.0441], ["Si", 0.3811, 0.1375, 0.0413], ["Si", 0.1294, 0.8795, 0.0423], ["Si", 0.3726, 0.6326, 0.0466], ["Si", 0.629, 0.3747, 0.0438], ["Si", 0.8678, 0.1213, 0.0395], ["Si", 0.6285, 0.8792, 0.0379], ["Si", 0.8731, 0.6244, 0.0422], ["Si", 0.0197, 0.231, 0.0043], ["Si", 0.2341, 0.032, 0.0026], ["Si", 0.0134, 0.7399, 0.0034], ["Si", 0.2192, 0.5397, 0.0072], ["Si", 0.5243, 0.2469, 0.9974], ["Si", 0.7241, 0.0269, 0.9905], ["Si", 0.5213, 0.7219, 0.0031], ["Si", 0.7313, 0.5126, 0.0001], ["O", 0.5837, 0.8925, 0.4786], ["O", 0.9444, 0.1794, 0.6237], ["O", 0.5747, 0.0745, 0.7209], ["O", 0.0004, 0.5592, 0.4663], ["O", 0.2656, 0.273, 0.9221], ["O", 0.6823, 0.0621, 0.8431], ["Ta", 0.9748, 0.9512, 0.5266], ["O", 0.95, 0.0025, 0.8105], ["O", 0.2009, 0.0633, 0.8697], ["O", 0.1225, 0.128, 0.9925], ["Ta", 0.1653, 0.7104, 0.775], ["O", 0.7427, 0.2053, 0.7748], ["Ta", 0.5786, 0.056, 0.6625], ["O", 0.1911, 0.7752, 0.7174], ["O", 0.7593, 0.729, 0.628], ["Ta", 0.0859, 0.5607, 0.873], ["Ta", 0.1207, 0.3604, 0.78], ["O", 0.4362, 0.0635, 0.4786], ["Ta", 0.558, 0.7461, 0.9062], ["Ta", 0.0631, 0.6827, 0.5041], ["Ta", 0.3341, 0.0118, 0.6183], ["O", 0.2361, 0.2455, 0.5547], ["O", 0.0887, 0.4393, 0.8307], ["O", 0.8586, 0.8682, 0.4303], ["O", 0.9356, 0.4689, 0.8914], ["O", 0.8837, 0.4231, 0.6348], ["O", 0.2414, 0.2093, 0.4714], ["O", 0.4235, 0.1369, 0.6485], ["O", 0.719, 0.2406, 0.9068], ["Ta", 0.2353, 0.4197, 0.6715], ["O", 0.5562, 0.491, 0.4676], ["O", 0.0017, 0.3564, 0.5646], ["O", 0.5988, 0.572, 0.6045], ["O", 0.8326, 0.8163, 0.85], ["O", 0.1503, 0.5487, 0.7613], ["O", 0.7834, 0.6858, 0.7756], ["Ta", 0.642, 0.0784, 0.8973], ["O", 0.6649, 0.3792, 0.6619], ["Ta", 0.033, 0.0979, 0.8496], ["Ta", 0.6071, 0.3524, 0.4996], ["O", 0.7783, 0.443, 0.9583], ["O", 0.7625, 0.9979, 0.9411], ["O", 0.409, 0.4092, 0.6613], ["Ta", 0.0901, 0.2184, 0.5867], ["O", 0.9956, 0.8427, 0.6706], ["O", 0.9799, 0.9679, 0.8921], ["O", 0.7981, 0.969, 0.5152], ["O", 0.5369, 0.712, 0.7708], ["O", 0.3829, 0.3664, 0.4355], ["Ta", 0.8634, 0.8486, 0.795], ["Ta", 0.624, 0.0678, 0.7802], ["O", 0.744, 0.9428, 0.7675], ["Ta", 0.8565, 0.8682, 0.6376], ["O", 0.0371, 0.0985, 0.5483], ["Ta", 0.3107, 0.1195, 0.9096], ["O", 0.5944, 0.5978, 0.7008], ["O", 0.4931, 0.5699, 0.9125], ["Ta", 0.8928, 0.8272, 0.9094], ["O", 0.7255, 0.7388, 0.9161], ["Ta", 0.345, 0.1626, 0.5173], ["O", 0.0006, 0.6994, 0.9015], ["O", 0.1134, 0.2041, 0.8076], ["Ta", 0.8632, 0.336, 0.9179], ["O", 0.3073, 0.3728, 0.787], ["O", 0.1386, 0.3766, 0.6268], ["Ta", 0.8156, 0.2666, 0.647], ["O", 0.5666, 0.4828, 0.7976], ["O", 0.905, 0.7655, 0.5093], ["O", 0.721, 0.6993, 0.4568], ["Ta", 0.6545, 0.588, 0.7587], ["O", 0.1168, 0.6367, 0.988], ["O", 0.3056, 0.4841, 0.9718], ["O", 0.563, 0.9206, 0.9043], ["O", 0.4935, 0.925, 0.6373], ["O", 0.8391, 0.5827, 0.572], ["O", 0.6232, 0.6147, 0.9919], ["O", 0.484, 0.3266, 0.9568], ["O", 0.2943, 0.0118, 0.9557], ["O", 0.6926, 0.2414, 0.4642], ["O", 0.5065, 0.9416, 0.7965], ["Si", 0.7156, 0.6516, 0.5868], ["O", 0.948, 0.2205, 0.8772], ["O", 0.3569, 0.0336, 0.5613], ["O", 0.1902, 0.1071, 0.6232], ["O", 0.7018, 0.3977, 0.5399], ["O", 0.7439, 0.4378, 0.7452], ["O", 0.1755, 0.3426, 0.7179], ["O", 0.8386, 0.2434, 0.7031], ["O", 0.0431, 0.6364, 0.6298], ["O", 0.2463, 0.8566, 0.6328], ["O", 0.2328, 0.5203, 0.8975], ["O", 0.4751, 0.1365, 0.8941], ["O", 0.0132, 0.9985, 0.4702], ["O", 0.9534, 0.3433, 0.7645], ["Ta", 0.4564, 0.3556, 0.8115], ["O", 0.6667, 0.7403, 0.5499], ["Ta", 0.1474, 0.7481, 0.6628], ["O", 0.0105, 0.7922, 0.771], ["O", 0.6765, 0.1676, 0.6305], ["O", 0.4292, 0.3655, 0.8673], ["O", 0.5064, 0.1986, 0.7984], ["O", 0.3667, 0.8592, 0.4438], ["Ta", 0.3857, 0.4396, 0.9219], ["Si", 0.8168, 0.3082, 0.7491], ["Si", 0.4634, 0.7998, 0.8031], ["O", 0.9373, 0.8173, 0.9686], ["O", 0.7433, 0.965, 0.6645], ["O", 0.9096, 0.9171, 0.5868], ["O", 0.0895, 0.5837, 0.5491], ["O", 0.3184, 0.7808, 0.7929], ["O", 0.1281, 0.6789, 0.8332], ["Ta", 0.9821, 0.5081, 0.5938], ["O", 0.6131, 0.1307, 0.9807], ["O", 0.9668, 0.2798, 0.96], ["O", 0.2344, 0.5877, 0.6718], ["O", 0.4979, 0.7496, 0.8499], ["Ta", 0.7238, 0.8176, 0.501], ["O", 0.1977, 0.7033, 0.4665], ["Ta", 0.5581, 0.4982, 0.6558], ["O", 0.8681, 0.378, 0.4363], ["O", 0.4723, 0.2744, 0.5264], ["O", 0.1093, 0.8408, 0.531], ["O", 0.4706, 0.7693, 0.9584]]}, "structure_after_r2scan": {"lattice_angstrom": [[10.88, 0.0, 0.0], [0.0, 10.88, 0.0], [0.0, 0.0, 32.145]], "sites_fractional": [["Si", 0.9736, 0.9691, 0.4217], ["Si", 0.2822, 0.2556, 0.4219], ["Si", 0.9733, 0.4815, 0.4214], ["Si", 0.2666, 0.7634, 0.4245], ["Si", 0.4883, 0.949, 0.4425], ["Si", 0.7683, 0.2755, 0.4198], ["Si", 0.4836, 0.4696, 0.4194], ["Si", 0.7704, 0.7565, 0.4108], ["Si", 0.1275, 0.3696, 0.3857], ["Si", 0.3888, 0.1079, 0.3836], ["Si", 0.1283, 0.8738, 0.3816], ["Si", 0.3748, 0.6227, 0.3828], ["Si", 0.6248, 0.3706, 0.3762], ["Si", 0.8743, 0.1229, 0.3827], ["Si", 0.6144, 0.8779, 0.3833], ["Si", 0.8819, 0.6161, 0.374], ["Si", 0.0018, 0.2491, 0.3401], ["Si", 0.2522, 0.0028, 0.3394], ["Si", 0.0059, 0.7517, 0.337], ["Si", 0.2474, 0.4972, 0.3403], ["Si", 0.4948, 0.2417, 0.338], ["Si", 0.745, 0.9999, 0.3399], ["Si", 0.4979, 0.7492, 0.3393], ["Si", 0.7471, 0.4981, 0.3355], ["Si", 0.125, 0.125, 0.2961], ["Si", 0.375, 0.375, 0.2961], ["Si", 0.125, 0.625, 0.2961], ["Si", 0.375, 0.875, 0.2961], ["Si", 0.625, 0.125, 0.2961], ["Si", 0.875, 0.375, 0.2961], ["Si", 0.625, 0.625, 0.2961], ["Si", 0.875, 0.875, 0.2961], ["Si", 0.0, 0.0, 0.2538], ["Si", 0.25, 0.25, 0.2538], ["Si", 0.0, 0.5, 0.2538], ["Si", 0.25, 0.75, 0.2538], ["Si", 0.5, 0.0, 0.2538], ["Si", 0.75, 0.25, 0.2538], ["Si", 0.5, 0.5, 0.2538], ["Si", 0.75, 0.75, 0.2538], ["Si", 0.125, 0.375, 0.2115], ["Si", 0.375, 0.125, 0.2115], ["Si", 0.125, 0.875, 0.2115], ["Si", 0.375, 0.625, 0.2115], ["Si", 0.625, 0.375, 0.2115], ["Si", 0.875, 0.125, 0.2115], ["Si", 0.625, 0.875, 0.2115], ["Si", 0.875, 0.625, 0.2115], ["Si", 0.0, 0.25, 0.1692], ["Si", 0.25, 0.0, 0.1692], ["Si", 0.0, 0.75, 0.1692], ["Si", 0.25, 0.5, 0.1692], ["Si", 0.5, 0.25, 0.1692], ["Si", 0.75, 0.0, 0.1692], ["Si", 0.5, 0.75, 0.1692], ["Si", 0.75, 0.5, 0.1692], ["Si", 0.125, 0.125, 0.1269], ["Si", 0.375, 0.375, 0.1269], ["Si", 0.125, 0.625, 0.1269], ["Si", 0.375, 0.875, 0.1269], ["Si", 0.625, 0.125, 0.1269], ["Si", 0.875, 0.375, 0.1269], ["Si", 0.625, 0.625, 0.1269], ["Si", 0.875, 0.875, 0.1269], ["Si", 0.997, 0.9995, 0.0835], ["Si", 0.2513, 0.2536, 0.0845], ["Si", 0.996, 0.4999, 0.0854], ["Si", 0.2499, 0.7559, 0.0865], ["Si", 0.5011, 0.0005, 0.0824], ["Si", 0.752, 0.2476, 0.0845], ["Si", 0.4995, 0.4972, 0.085], ["Si", 0.7502, 0.7527, 0.0831], ["Si", 0.1219, 0.3787, 0.0433], ["Si", 0.3803, 0.1358, 0.0409], ["Si", 0.1294, 0.8775, 0.0423], ["Si", 0.3739, 0.6306, 0.0464], ["Si", 0.6289, 0.3731, 0.0431], ["Si", 0.868, 0.1207, 0.0393], ["Si", 0.6278, 0.8768, 0.0375], ["Si", 0.8732, 0.6216, 0.0419], ["Si", 0.0204, 0.2283, 0.0038], ["Si", 0.2325, 0.0298, 0.0029], ["Si", 0.016, 0.7352, 0.004], ["Si", 0.2208, 0.5375, 0.0072], ["Si", 0.5248, 0.2431, 0.9973], ["Si", 0.7239, 0.0248, 0.9914], ["Si", 0.5226, 0.7181, 0.0025], ["Si", 0.7326, 0.51, 0.9994], ["O", 0.5807, 0.8755, 0.4781], ["O", 0.9598, 0.1721, 0.6264], ["O", 0.5857, 0.0674, 0.7217], ["O", 0.0036, 0.5563, 0.464], ["O", 0.2662, 0.2676, 0.9242], ["O", 0.6855, 0.0525, 0.8442], ["Ta", 0.9733, 0.9404, 0.525], ["O", 0.9589, 0.9864, 0.8099], ["O", 0.2023, 0.0611, 0.8699], ["O", 0.1216, 0.1248, 0.9906], ["Ta", 0.1691, 0.7021, 0.7741], ["O", 0.7549, 0.1909, 0.7755], ["Ta", 0.5911, 0.0488, 0.6632], ["O", 0.2014, 0.7683, 0.7165], ["O", 0.7679, 0.7137, 0.6274], ["Ta", 0.087, 0.5515, 0.8719], ["Ta", 0.1258, 0.3468, 0.7793], ["O", 0.4535, 0.0607, 0.4766], ["Ta", 0.5603, 0.7374, 0.9063], ["Ta", 0.0672, 0.6749, 0.5027], ["Ta", 0.3476, 0.0065, 0.6172], ["O", 0.2389, 0.2307, 0.5518], ["O", 0.1055, 0.4287, 0.8298], ["O", 0.8654, 0.8648, 0.4279], ["O", 0.936, 0.4591, 0.8873], ["O", 0.8884, 0.4143, 0.6331], ["O", 0.2508, 0.1996, 0.469], ["O", 0.4392, 0.1318, 0.6466], ["O", 0.7217, 0.2352, 0.9058], ["Ta", 0.2397, 0.4114, 0.6705], ["O", 0.5533, 0.4948, 0.465], ["O", 0.0073, 0.3433, 0.5632], ["O", 0.6116, 0.5522, 0.6059], ["O", 0.8422, 0.8011, 0.8492], ["O", 0.1611, 0.5411, 0.7607], ["O", 0.787, 0.6724, 0.7753], ["Ta", 0.6429, 0.071, 0.8988], ["O", 0.6711, 0.3623, 0.6652], ["Ta", 0.0347, 0.087, 0.8499], ["Ta", 0.6071, 0.359, 0.4974], ["O", 0.7809, 0.4421, 0.9567], ["O", 0.7634, 0.9942, 0.942], ["O", 0.4125, 0.3974, 0.6613], ["Ta", 0.0981, 0.207, 0.5852], ["O", 0.005, 0.8316, 0.669], ["O", 0.9796, 0.9581, 0.8911], ["O", 0.7965, 0.9559, 0.5134], ["O", 0.5411, 0.7065, 0.7708], ["O", 0.3842, 0.3635, 0.4337], ["Ta", 0.871, 0.8352, 0.7944], ["Ta", 0.6313, 0.0585, 0.7817], ["O", 0.7479, 0.9297, 0.769], ["Ta", 0.8628, 0.8542, 0.6369], ["O", 0.0345, 0.0859, 0.55], ["Ta", 0.3112, 0.1147, 0.9109], ["O", 0.5972, 0.5833, 0.7017], ["O", 0.4946, 0.5613, 0.9107], ["Ta", 0.8957, 0.8156, 0.9096], ["O", 0.729, 0.7309, 0.9154], ["Ta", 0.3563, 0.1545, 0.5142], ["O", 0.004, 0.6885, 0.9018], ["O", 0.113, 0.1916, 0.805], ["Ta", 0.8631, 0.3314, 0.9173], ["O", 0.3131, 0.3517, 0.7822], ["O", 0.146, 0.3748, 0.6239], ["Ta", 0.8285, 0.2579, 0.6482], ["O", 0.5619, 0.4768, 0.7982], ["O", 0.9089, 0.7582, 0.5076], ["O", 0.7299, 0.6927, 0.4553], ["Ta", 0.6553, 0.5778, 0.7594], ["O", 0.1186, 0.6333, 0.9872], ["O", 0.3077, 0.4844, 0.9709], ["O", 0.5669, 0.9127, 0.9043], ["O", 0.5046, 0.9187, 0.6378], ["O", 0.8522, 0.5714, 0.5716], ["O", 0.6251, 0.6125, 0.9895], ["O", 0.4866, 0.323, 0.956], ["O", 0.2941, 0.0054, 0.9561], ["O", 0.6969, 0.2457, 0.4642], ["O", 0.5076, 0.9354, 0.7959], ["Si", 0.7248, 0.6335, 0.5865], ["O", 0.95, 0.2106, 0.876], ["O", 0.3726, 0.0288, 0.5607], ["O", 0.2052, 0.1036, 0.6226], ["O", 0.6961, 0.414, 0.5379], ["O", 0.7409, 0.4241, 0.7469], ["O", 0.1706, 0.3358, 0.7159], ["O", 0.8512, 0.2375, 0.7045], ["O", 0.0558, 0.6273, 0.6281], ["O", 0.2577, 0.8504, 0.632], ["O", 0.2332, 0.516, 0.8971], ["O", 0.4761, 0.1284, 0.8948], ["O", 0.014, 0.9962, 0.47], ["O", 0.9556, 0.3443, 0.7661], ["Ta", 0.4561, 0.3457, 0.8112], ["O", 0.6713, 0.721, 0.5501], ["Ta", 0.1579, 0.7425, 0.6619], ["O", 0.012, 0.7788, 0.766], ["O", 0.6916, 0.1571, 0.6304], ["O", 0.4171, 0.3579, 0.8661], ["O", 0.5184, 0.1926, 0.7993], ["O", 0.3653, 0.8623, 0.4421], ["Ta", 0.3854, 0.4329, 0.922], ["Si", 0.8223, 0.2996, 0.7503], ["Si", 0.4664, 0.7931, 0.8032], ["O", 0.9407, 0.8102, 0.9679], ["O", 0.7507, 0.9517, 0.6641], ["O", 0.9092, 0.9037, 0.5857], ["O", 0.0965, 0.5714, 0.547], ["O", 0.3212, 0.7717, 0.7936], ["O", 0.1198, 0.6712, 0.8313], ["Ta", 0.9967, 0.4967, 0.5927], ["O", 0.613, 0.1277, 0.9792], ["O", 0.9685, 0.2765, 0.9587], ["O", 0.2403, 0.5787, 0.6718], ["O", 0.5011, 0.7443, 0.8499], ["Ta", 0.7207, 0.8042, 0.5008], ["O", 0.2011, 0.7009, 0.4654], ["Ta", 0.5651, 0.4809, 0.6569], ["O", 0.8692, 0.3792, 0.4339], ["O", 0.4726, 0.2761, 0.5234], ["O", 0.1106, 0.8339, 0.5298], ["O", 0.4698, 0.762, 0.9572]]}, "definitions": "The barrier for holes is the channel's valence edge less the insulator's, and that for electrons is the insulator's conduction edge less the channel's. By our own rule, the glass's valence edge passes over one filled level for every 20 anions, which in oxides usually puts it 0.2 to 0.7 eV under the highest, and with nitrogen can put it further. Its conduction edge passes over up to as many empty levels that are spread over fewer than ten atoms.", "run_times": ["r²SCAN and HSE06 on the channel's crystal in our DFT code (8 atoms): 26 s on 16 vCPUs (Intel Xeon).", "melt, quench and vibrations of the glass with PET-MAD, 6 runs (100 atoms): 1,555 to 1,980 s each on 4 vCPUs (AMD EPYC).", "r²SCAN relaxation of the glass in our DFT code, 6 runs (100 atoms): 198 to 371 s each on 16 vCPUs (AMD EPYC, Intel Xeon).", "levels of the glass in our DFT code, once with HSE06 and twice with dielectric-dependent PBE0, 6 runs (100 atoms): 230 to 503 s each on 16 vCPUs (AMD EPYC, Intel Xeon).", "melt and quench of the insulator on the channel with PET-MAD, 10 runs (211 atoms): 516 to 1,146 s each on 16 vCPUs (AMD EPYC, Intel Xeon).", "r²SCAN relaxation of the stack in our DFT code, 10 runs (211 atoms): 129 to 373 s each on 16 vCPUs (AMD EPYC, Intel Xeon)."]}